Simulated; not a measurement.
{"formula": "K2HgO2", "space_group": "I4/mmm", "property": "lattice thermal conductivity", "of": {"temperature_K": 300}, "method": {"name": "the phonons' Boltzmann equation with three-phonon, four-phonon and isotope scattering, and wave-like tunnelling between branches, on forces from r²SCAN", "program": "The DFT code, phono3py 4.13 and FourPhonon 1.3, with our own scripts for the force constants", "known_error": "In our test of r²SCAN near 300 K on 7 crystals with such strongly damped phonons, it was typically a factor of 1.4 from the measured value, and mostly too low."}, "notes": ["The conductivity is a mean over directions, for the perfect lattice as it is at 0 K, whether or not that survives to this temperature.", "The force constants were fitted to the forces in 102 randomly displaced supercells, with Born charges found by perturbation theory with r²SCAN.", "The strongest bonds set the cubic forces' share, which says little of a loosely held atom.", "The carriers' medians are weighted by the heat that each mode carries, and that of the free path needn't be the product of the other two. These medians follow whichever modes still carry the heat, so more scattering can raise them.", "Branches are counted from the lowest at each wavevector.", "The phonons' mesh has 2,890 wavevectors, and a listed mode's share of the heat is that of all its equivalent wavevectors together. The modes nearest Γ also stand for the longer waves that the mesh misses, so their shares, and those of the lowest frequencies, depend on the mesh.", "Tunnelling between branches is in the conductivity, and is left out of the shares of the heat and of the medians.", "The grains' walls are taken to scatter every phonon. The values by axis within one grain have the bulk crystal's tunnelling.", "Wavevectors q are in the reciprocal axes of the conventional cell.", "The values leave out spin–orbit coupling.", "The remaining notes are on the crystal's structure and ground state.", "The gap in r²SCAN is typically 20 to 30% too narrow, by our tests."], "caution": "Some of these results are doubtful; see the notes after them.", "structure": {"cell": {"a": 3.899, "c": 13.957}, "sites": [["K", "4e", 0, 0, 0.3301], ["Hg", "2a", 0, 0, 0], ["O", "4e", 0, 0, 0.141]], "relaxed_in": "r²SCAN", "starting_structure": "a measured one from the Crystallography Open Database"}, "values": {"conductivity_W_per_m_K": 3.4, "conductivity_by_axis_W_per_m_K": {"a": 3.0, "b": 3.0, "c": 4.3}, "isotopically_pure_conductivity_W_per_m_K": 3.4, "conductivity_in_100_nm_grains_W_per_m_K": 2.3, "conductivity_by_axis_within_one_100_nm_grain_W_per_m_K": {"a": 1.9, "b": 1.9, "c": 3.0}, "frequency_below_which_heat_is_carried_in_100_nm_grains_cm-1": {"50%": 47, "90%": 157}, "percent_of_heat_by_the_lowest_three_branches_in_100_nm_grains": 70, "lattice_thermal_diffusivity_mm2_per_s": 2.0, "isochoric_heat_capacity_MJ_per_m3_K": 1.74, "heat_carriers": {"median_free_path_nm": 33, "median_speed_km_per_s": 1.6, "median_lifetime_ps": 18, "percent_of_heat_capacity_that_carries_half_the_heat": 1.5}, "frequency_below_which_heat_is_carried_cm-1": {"50%": 36, "90%": 128}, "percent_of_heat_by_frequency_cm-1": {"0 to 25": 34, "25 to 50": 36, "50 to 75": 11, "75 to 100": 6, "100 to 125": 3, "125 to 150": 3, "150 to 175": 2, "175 to 200": 1, "200 to 225": 1, "over 225": 4}, "percent_of_heat_by_branch": {"1": 37, "2": 20, "3": 23, "4": 6, "5": 4, "6": 1, "7 to 15": 10}, "modes_that_carry_the_most_heat": [{"branch": 3, "at": "q = (1/17, 0, 0)", "equivalent_wavevectors": 4, "frequency_cm-1": 15, "speed_km_per_s": 2.9, "lifetime_ps": 140, "percent_of_heat": 3.6}, {"branch": 3, "at": "q = (1/17, 0, 1/5)", "equivalent_wavevectors": 8, "frequency_cm-1": 25, "speed_km_per_s": 4.1, "lifetime_ps": 35, "percent_of_heat": 3.1}, {"branch": 1, "at": "q = (1/17, 0, 0)", "equivalent_wavevectors": 4, "frequency_cm-1": 7, "speed_km_per_s": 1.4, "lifetime_ps": 400, "percent_of_heat": 2.5}, {"branch": 1, "at": "q = (1/17, 1/17, 1/5)", "equivalent_wavevectors": 8, "frequency_cm-1": 13, "speed_km_per_s": 1.6, "lifetime_ps": 200, "percent_of_heat": 2.3}, {"branch": 2, "at": "q = (1/17, 1/17, 0)", "equivalent_wavevectors": 4, "frequency_cm-1": 11, "speed_km_per_s": 1.5, "lifetime_ps": 320, "percent_of_heat": 2.0}, {"branch": 1, "at": "q = (1/17, 1/17, 0)", "equivalent_wavevectors": 4, "frequency_cm-1": 10, "speed_km_per_s": 1.4, "lifetime_ps": 250, "percent_of_heat": 1.3}, {"branch": 2, "at": "q = (1/17, 0, 1/5)", "equivalent_wavevectors": 8, "frequency_cm-1": 15, "speed_km_per_s": 2.1, "lifetime_ps": 50, "percent_of_heat": 1.2}, {"branch": 1, "at": "q = (0, 0, 1/5)", "equivalent_wavevectors": 2, "frequency_cm-1": 7, "speed_km_per_s": 1.4, "lifetime_ps": 390, "percent_of_heat": 1.2}], "heat_capacity_weighted_anharmonic_linewidth_percent_of_frequency": 4.0, "cubic_forces_at_classical_thermal_displacements_percent_of_harmonic": 23, "four_phonon_percent_of_heat_carrying_phonons_scattering": 14, "tunnelling_percent_of_conductivity": 4}, "ground_state": {"method": "r²SCAN", "program": "dft", "energy_above_hull_meV_per_atom": 0, "magnetic_order": "none"}, "notes_on_the_results": {"notes": ["The conductivity would be 24% higher without four-phonon scattering, and 2% lower in the relaxation-time approximation.", "Our own correction for the longest sound waves, which phono3py's mesh samples poorly, gives 8% of the conductivity.", "Tunnelling isn't calculated again for the mean values without four-phonon scattering, with one isotope of each element and in grains, but is held at 0.13 W/(m K).", "By the fitted force constants, the lowest optical mode at Γ is 82 cm⁻¹, moving the atoms mostly perpendicular to c, with 61% of its kinetic energy on K and 39% on O; and the lowest mode of the waves that double the cell, at the zone-boundary point q = (0, 0, 1), is 36 cm⁻¹, moving the atoms mostly perpendicular to c, with 81% of its kinetic energy on Hg and 11% on K. Under 40 cm⁻¹ the fit can be off by tens of cm⁻¹, and can hide a weak instability.", "At 300 K its phonons are strongly damped. Heat then also shifts their frequencies, which is left out, and can change the value by a third or more.", "A separate calculation of its harmonic spectrum, by frozen waves, found no imaginary mode at its own wavevectors."]}, "run_times": {"this_property": ["Drawing of randomly displaced supercells: 1 s on 4 vCPUs (Intel Xeon).", "r²SCAN single point, 106 runs: from 8 s (20 atoms, 8 k-points) to 35 s (30 atoms, 12 k-points) on 4 vCPUs (AMD EPYC), summing to 28 min.", "r²SCAN DFPT permittivity and Born charges with their ground state (5 atoms, 147 k-points, further k-points of its own for the field's response): 24 s on 4 vCPUs (AMD EPYC).", "phono3py and FourPhonon, phonon Boltzmann transport with three-phonon scattering and randomly sampled four-phonon processes, after a fit of force constants to given forces (5 atoms, 2,890 three-phonon q-points): 3.4 min on 16 vCPUs (AMD EPYC).", "Together these used 2.8 vCPU-hours."]}}